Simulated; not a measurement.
{"material": "amorphous Sb₁₉Se₄₇S₃₄", "nominal_atomic_percent": {"S": 34.0, "Sb": 19.0, "Se": 47.0}, "how_its_cells_were_made": "A learned potential (a NEP) cooled 6 melts of about 100 atoms (starting temperature 1200 K) at 0.7 K/ps, under 0.3 GPa, and another, PET-MAD, annealed them. VASP, in r²SCAN+rVV10 without spin, then relaxed each glass's atoms and volume at 0 K. The melts were cooled under a load, which was chosen to bring six trial glasses near their measured densities. So fast a quench leaves more disorder than a real glass has, and the composition may really crystallise or unmix.", "cell": "Number 1 of 6. One cell's values scatter about the glass's.", "atoms_in_the_cell": {"S": 33, "Sb": 18, "Se": 46}, "structure": {"method": "A learned potential's quench, last relaxed in r²SCAN+rVV10 by our DFT code.", "cubic_cell_side_angstrom": 14.234, "positions_angstrom": {"S": [[7.45, 8.94, 7.25], [7.69, 10.45, 0.24], [9.34, 9.15, 2.72], [3.97, 13.18, 12.73], [6.35, 3.36, 11.3], [4.83, 8.87, 2.06], [6.95, 14.18, 5.35], [3.35, 1.36, 1.41], [0.93, 8.44, 1.36], [0.06, 8.27, 8.97], [4.73, 10.21, 10.24], [13.83, 1.7, 12.44], [7.57, 13.95, 11.38], [13.65, 11.85, 9.78], [0.92, 7.78, 3.32], [13.25, 0.57, 10.92], [13.83, 5.06, 2.35], [6.52, 9.93, 11.24], [0.44, 2.7, 5.15], [9.15, 2.04, 6.85], [12.2, 6.42, 11.21], [0.83, 13.88, 3.8], [7.94, 13.17, 9.51], [5.65, 13.73, 3.84], [11.91, 0.81, 3.02], [4.55, 7.92, 5.86], [10.01, 8.97, 4.63], [11.35, 11.03, 0.23], [5.55, 9.51, 6.77], [0.9, 5.71, 13.58], [7.87, 2.87, 8.21], [9.75, 5.45, 4.28], [13.84, 12.57, 4.8]], "Sb": [[11.21, 12.04, 9.23], [0.12, 10.5, 7.84], [5.3, 2.2, 13.16], [0.73, 12.36, 0.36], [8.54, 2.05, 11.37], [12.56, 6.68, 6.54], [1.02, 3.07, 2.79], [1.27, 4.85, 5.99], [7.43, 7.27, 11.3], [2.11, 2.84, 9.18], [5.48, 9.64, 13.72], [4.79, 2.69, 2.85], [5.24, 11.12, 3.71], [10.75, 6.87, 13.2], [8.48, 3.68, 1.04], [2.8, 14.18, 5.37], [5.02, 13.55, 0.76], [12.3, 8.74, 10.35]], "Se": [[6.14, 7.33, 2.99], [5.82, 4.1, 0.78], [2.88, 3.11, 12.99], [11.94, 10.42, 7.01], [8.93, 5.16, 12.54], [12.6, 3.88, 0.93], [11.11, 2.83, 2.43], [6.04, 12.74, 8.48], [7.88, 4.35, 4.54], [9.39, 8.81, 12.12], [14.12, 0.55, 0.18], [11.28, 4.59, 5.7], [3.24, 4.57, 11.15], [3.38, 3.92, 7.23], [3.06, 4.64, 3.18], [11.13, 1.65, 7.82], [10.34, 12.98, 0.3], [8.45, 1.44, 13.95], [8.26, 7.35, 2.0], [2.35, 7.22, 0.24], [3.3, 8.62, 10.7], [7.87, 5.08, 8.08], [13.78, 4.86, 7.98], [3.45, 11.88, 1.91], [7.19, 11.87, 1.87], [3.21, 11.77, 5.93], [8.71, 10.23, 5.93], [1.2, 0.45, 7.55], [10.32, 13.6, 2.58], [1.11, 5.83, 11.45], [3.98, 1.11, 9.75], [2.25, 13.71, 9.41], [3.79, 6.91, 9.14], [1.8, 9.53, 4.44], [10.62, 7.58, 8.09], [5.97, 7.13, 13.43], [2.31, 11.73, 12.61], [12.97, 11.43, 12.9], [9.82, 5.71, 9.32], [13.66, 9.21, 12.68], [13.97, 10.65, 3.79], [8.12, 2.32, 3.3], [11.14, 14.09, 11.19], [11.39, 13.65, 7.18], [5.71, 0.44, 7.16], [2.77, 7.81, 7.18]]}}, "density": {"method": "The volume that VASP's r²SCAN+rVV10 gave after the learned potential's quench.", "known_error": "It was about 4% under the measured density in 32 chalcogenide glasses and films.", "g_per_cm3": 3.96}, "thermal_conductivity": {"method": "Calculated by the harmonic theory of Allen and Feldman, in r²SCAN+rVV10 without spin, by our plane-wave PAW DFT code. That relaxed the cell's atoms again at its volume, to 0.003 eV/Å, and found its force constants by perturbation theory, at 300 eV and Γ. They were interpolated to 4×4×4 wavevectors, with the long-ranged forces of the Born charges. A mode's diffusivity sums its couplings to the others by the heat flux, and we gave that sum's delta function a Gaussian's standard deviation of 0.42 meV, which is four spacings of the lower half of the modes. The modes have Bose–Einstein statistics, and the structure is frozen at every temperature. Anharmonicity, the long free paths of sound waves, any electrons' heat and a film's interfaces are left out.", "known_error": "It usually reads low, and it failed its check on changes. For about 35 chalcogenide glasses and films at room temperature, it gave a median of about 0.75 of the measured value, and 0.6 to 1.15 for eight in ten. Most bulk selenides read about 0.7, as did Ge₂Sb₂Te₅, the best-measured film, while one laboratory's films and two Te-rich glasses mostly read high. It followed the changes among bulk Ge–Ga–Se glasses, but among like tellurides it did worse than assuming none. Other temperatures are unchecked, and many such glasses soften or crystallise below 600 K.", "cautions": ["Some of these results are doubtful; see the notes after them."], "at_300_k_w_per_m_k": 0.142, "along_x_y_and_z_at_300_k_w_per_m_k": [0.129, 0.144, 0.151], "by_temperature_w_per_m_k": {"100 K": 0.129, "150 K": 0.136, "200 K": 0.139, "250 K": 0.141, "300 K": 0.142, "400 K": 0.142, "500 K": 0.143, "600 K": 0.143}, "notes_on_the_results": {"cautions": ["In this cell, some interpolated modes away from Γ are imaginary, and are left out."]}}, "run_times": ["r²SCAN+rVV10 relaxation, perturbation theory with a field and Allen–Feldman sums in our DFT code (97 atoms): 748 s on 16 vCPUs (AMD EPYC)."]}